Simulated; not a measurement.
{"formula": "Ba8Bi4OF2", "space_group": "I4/mmm", "property": "dielectric response", "method": {"name": "r²SCAN perturbation theory for the field, and r²SCAN+rVV10 finite displacements for the vibrations, at 0 K", "program": "dft", "known_error": "In our tests against measurements, in r²SCAN, electronic permittivities of main-group and closed-shell compounds were typically 4% too high (65 crystals)."}, "notes": ["In our tests on crystals that have gaps under 1.5 eV and no Pb or Bi, the electronic permittivity was up to 40% off.", "The indices and the reflectance, at normal incidence, hold well below the gap and above the vibrations, and the polarisability is by Clausius and Mossotti's relation. A single permittivity is a mean over directions, and the single index and the reflectance follow from the mean electronic permittivity. The principal indices are listed lowest first, and the birefringence is their spread.", "Tensors have x along a and y in the plane of a and b, and a Born tensor is that of the atom at its site's listed position, with a row for each direction of the field. An element's sites are numbered in the structure's order.", "The listed frequencies are harmonic, at Γ and transverse, with each degenerate set given once, and a negative one is imaginary. Stability away from Γ wasn't calculated.", "The remaining notes are on the crystal's structure and ground state.", "Without spin–orbit coupling, the gap in r²SCAN+rVV10 of a compound of Pb, Bi or Po can be far wider than the real one, as it is in PbTe and Bi₂Te₃.", "With spin–orbit coupling a gap in r²SCAN+rVV10 is usually too narrow, so it needn't be nearer the real one than the gap without."], "caution": "Some of these results are doubtful; see the notes after them.", "values": {"static_permittivity": null, "electronic_permittivity": 8.28, "ionic_permittivity": null, "refractive_index": 2.88, "principal_refractive_indices": [2.764, 2.933, 2.933], "birefringence": 0.169, "reflectance_below_the_gap": 0.234, "electronic_polarisability_Å3_per_formula_unit": 88.6, "static_permittivity_tensor": null, "electronic_permittivity_tensor": [[8.6, 0, 0], [0, 8.6, 0], [0, 0, 7.64]], "born_charges_e": [{"site": "Ba1", "mean": 2.5, "tensor": [[2.71, 0, 0], [0, 2.7, 0], [0, 0, 2.08]]}, {"site": "Ba2", "mean": 2.65, "tensor": [[2.53, 0, 0], [0, 2.53, 0], [0, 0, 2.9]]}, {"site": "Ba3", "mean": 2.54, "tensor": [[2.62, 0, 0], [0, 2.62, 0], [0, 0, 2.36]]}, {"site": "Ba4", "mean": 2.62, "tensor": [[2.69, 0, 0], [0, 2.69, 0], [0, 0, 2.49]]}, {"site": "Bi1", "mean": -3.12, "tensor": [[-3.14, 0, 0], [0, -3.14, 0], [0, 0, -3.07]]}, {"site": "Bi2", "mean": -3.42, "tensor": [[-3.56, 0, 0], [0, -3.56, 0], [0, 0, -3.14]]}, {"site": "O", "mean": -3.16, "tensor": [[-3.57, 0, 0], [0, -3.57, 0], [0, 0, -2.34]]}, {"site": "F", "mean": -2.19, "tensor": [[-2.07, 0, 0], [0, -2.07, 0], [0, 0, -2.45]]}], "infrared_active_frequencies_cm-1": [-82, 22, 53, 55, 62, 66, 70, 83, 86, 105, 124, 148, 181, 214, 265], "permittivity_that_each_adds": null, "other_optical_frequencies_cm-1": [32, 44, 46, 54, 57, 63, 74, 78, 87, 106, 113, 186, 246], "highest_polar_longitudinal_frequency_cm-1": 281}, "structure": {"cell": {"a": 5.23, "c": 38.302}, "sites": [["Ba", "4c", 0, 0.5, 0], ["Ba", "4d", 0, 0.5, 0.25], ["Ba", "4e", 0, 0, 0.0836], ["Ba", "4e", 0, 0, 0.3404], ["Bi", "4e", 0, 0, 0.1787], ["Bi", "4e", 0, 0, 0.4329], ["O", "2a", 0, 0, 0], ["F", "4e", 0, 0, 0.2714]], "relaxed_in": "r²SCAN+rVV10", "starting_structure": "a calculated one, made by putting other elements into a structure from the Materials Project or the Crystallography Open Database and relaxing it with the learned potential PET-OMat"}, "ground_state": {"method": "r²SCAN+rVV10", "program": "dft", "energy_above_hull_meV_per_atom": 7, "magnetic_order": "none"}, "notes_on_the_results": {"notes": ["The least direct gap is only 0.52 eV in r²SCAN+rVV10, whose gaps are usually too narrow, and spin–orbit coupling is left out, so the electronic permittivity and the figures that follow from it may be far off.", "The static permittivity is too unsure to count as a result. A vibration at Γ is imaginary, at 82i cm⁻¹, so in r²SCAN+rVV10 the crystal would distort, unless zero-point motion or heat holds it. The ions' response holds only at a minimum. Moving the atoms along the vibration at 82i cm⁻¹ would lower the space group to I4mm. From the electrons and the real vibrations alone, the static permittivity would be 23.1 in the plane of a and b and 14.0 along c, with a mean of 20.0. That leaves out a polar vibration that came out imaginary or at zero, so a real crystal's value may be far higher for a field along that vibration's dipole.", "The lowest optical vibration's kinetic energy is 62% O and 37% Ba, and the highest one's 94% F.", "By site, the lowest vibration's kinetic energy is 62% O, 25% Ba3 and 11% Ba1.", "Spin–orbit coupling closes the gap in r²SCAN+rVV10, so these values, which leave it out, may be far off.", "The structure's symmetry forbids piezoelectricity."]}, "run_times": {"this_property": ["r²SCAN+rVV10 finite-difference Γ-point phonons with their ground state (15 atoms, 81 k-points): 2.0 min on 16 vCPUs (AMD EPYC).", "r²SCAN DFPT permittivity and Born charges with their ground state (15 atoms, 81 k-points, 200-point k-mesh for the density and further k-points of its own for the field's response): 84 s on 16 vCPUs (AMD EPYC).", "Together these used 54 vCPU-minutes."]}}